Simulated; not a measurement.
{"formula": "MnAmI6", "space_group": "C2/m", "property": "relaxed structure and formation energy", "method": {"name": "r²SCAN+U+rVV10 (U = 1.7 eV on Mn)", "program": "dft", "known_error": "On oxides and halides with a U in our tests, it missed measured formation enthalpies by 0.03 eV per atom and volumes by 2% on average."}, "notes": ["DFT took every step of the relaxation. No distortion of lower symmetry was looked for, except any that an order of spins or orbitals brings, so the crystal may be unstable against one.", "The hull is built from a list of measured and predicted phases of these elements, in the same method. Most of those were relaxed by a learned potential and then loosely by DFT, which in a few left the potential's cell as it was.", "The energies of the metals with a U, and of O₂, F₂ and Cl₂, each have a shift that is fitted to measured formation enthalpies.", "The density takes Am's mass number as 243.", "A label such as I1 counts that element's sites, in the structure's order.", "Nearly all the compounds of Am from which the hull is built are copies of like elements' compounds, so a missing competing phase is likelier than usual.", "A partly filled 5f shell has several states in r²SCAN, and a calculation can end in one that is up to 0.1 eV per atom above the lowest, with another gap and another ranking of the magnetic orders. In our tests against measurement, r²SCAN bound trivalent americium too weakly, by about 0.8 eV for each Am atom, and tetravalent by 0.4. So it can make americium divalent where it really isn't.", "The moments on americium are the spins alone, without the orbital moment. In trivalent americium, the usual kind, the orbital moment cancels the spin, so americium may really have no moment.", "Americium has no stable isotope, so this crystal is radioactive.", "r²SCAN+U+rVV10 can choose the wrong magnetic order, or give one to a crystal that really has none."], "caution": "Some of these results are doubtful; see the notes after them.", "structure": {"cell": {"a": 7.089, "b": 12.276, "c": 7.342, "beta": 90.17}, "sites": [["Mn", "2a", 0, 0, 0], ["Am", "2c", 0, 0, 0.5], ["I", "4i", 0.3283, 0, 0.7658], ["I", "8j", 0.1641, 0.164, 0.2347]], "relaxed_in": "r²SCAN+U+rVV10 (U = 1.7 eV on Mn)", "before_relaxation": {"source": "a guess, made by putting other elements into another crystal's structure, with its cell estimated from like compounds, by learned potentials and a fit to DFT's volumes", "space_group": "C2/m", "cell": {"a": 7.752, "b": 13.304, "c": 7.167, "beta": 91.3}, "sites": [["Mn", "2a", 0, 0, 0], ["Am", "2c", 0, 0, 0.5], ["I", "4i", 0.3018, 0, 0.7708], ["I", "8j", 0.1512, 0.1523, 0.2403]]}}, "values": {"formation_energy_eV_per_atom": -0.904, "energy_above_hull_meV_per_atom": 93, "band_gap_eV": 0.0, "states_at_fermi_level_per_eV_per_atom": 0.38, "unenhanced_sommerfeld_coefficient_mJ_per_K2_per_mol_of_atoms": 0.91, "density_g_per_cm3": 5.51, "volume_Å3_per_atom": 39.93, "magnetic_order": "antiferromagnetic", "kind_of_order_is_decided_in_this_method": null, "net_moment_μB_per_formula_unit": 0.0, "formation_energy_with_spin_orbit_eV_per_atom": -0.917, "band_gap_with_spin_orbit_eV": 0.0, "states_at_fermi_level_with_spin_orbit_per_eV_per_atom": null, "dimensions_of_bonding": 1, "is_polar": false, "nearest_neighbours_Å": {"Mn–I": 2.89, "Am–I": 3.03}, "neighbours": {"Mn": "6 I (4 at 2.89 and 2 at 2.90 Å) [MnI₆ octahedron]", "Am": "6 I (2 at 3.03 and 4 at 3.04 Å) [AmI₆ octahedron, angles 83 to 97°]", "I1": "1 Mn at 2.90 Å and 1 Am at 3.03 Å", "I2": "1 Mn at 2.89 Å and 1 Am at 3.04 Å"}, "shortest_distances_of_other_pairs_Å": {"Mn–Am": 3.67}, "lowest_mixture_of_other_formulas": [{"formula": "AmI3", "space_group": "Cmcm", "share_of_atoms": 0.5, "formation_energy_eV_per_atom": -1.357, "structure_is_by_analogy": true}, {"formula": "MnI2", "space_group": "P-3m1", "share_of_atoms": 0.375, "formation_energy_eV_per_atom": -0.848, "structure_is_from": "the Materials Project"}, {"formula": "I2", "share_of_atoms": 0.125}], "energy_above_that_mixture_meV_per_atom": 93}, "notes_on_the_results": {"notes": ["The values with spin–orbit coupling rest on a further run, with no atom moved and the spins started along c. All the others leave it out. With Pa to Cm we haven't tested the coupling's effect on the formation energy against measurement, and it can differ much between functionals and between programs. The states vary steeply with energy near the Fermi level, so their average can be far from the density at that level itself.", "The states at the Fermi level are averaged over about 0.1 eV. Its bands overlap so little that this average may be what gives it most of them, so they and the Sommerfeld coefficient are only rough.", "The crystal's structure is within 0.1 Å of space group P-31m.", "Through its 6 I, Mn shares faces with 2 Am. Through its 6 I, Am shares faces with 2 Mn.", "The strongest bonds, judged by their lengths, form chains, and the shortest contact between those is I–I at 4.12 Å.", "The formation energy is relative to Mn's fitted energy, double hcp Am (antiferromagnetic in r²SCAN+rVV10, unlike the real metal) and solid I₂.", "Another structure of this formula, one built by analogy with a form of CeMnI₆, in space group C2/m, is level with the crystal, and has nearly the same volume.", "In its magnetic order, a distortion strains the crystal by up to 0.3%, which is averaged out in the structure that is given.", "Occupations of the d shells' natural orbitals, out of 1 for each spin, with U = 1.7 eV on Mn: Mn, majority 1.00 × 2, 0.99, 0.98 × 2 and minority 0.12 × 2, 0.03 × 3.", "The electrons with a U may settle in several states, and this is the lowest that a search found in this cell.", "Any gap is under 0.05 eV, as the valence and conduction bands touch or nearly do. r²SCAN puts the filled 5f levels of americium too high and the empty ones too low, which can close a gap.", "With spin–orbit coupling any gap is at most 0.02 eV.", "The crystal comes out as a metal with its U, which suits insulators: a U favours moments, and an order of charges or orbitals that would open a gap can be missed."]}, "run_times": {"relaxation_and_ground_state": ["r²SCAN+U+rVV10 single point, 4 runs (spin-polarised): from 89 s (16 atoms, 8 k-points, light settings) to 2.8 min (8 atoms, 36 k-points) on 4 vCPUs (Intel Xeon), summing to 8.4 min.", "r²SCAN+U+rVV10 single point, 20 runs (spin-polarised, light settings): from 25 s (8 atoms, 90 k-points) to 6.0 min (32 atoms, 36 k-points) on 16 vCPUs (Intel Xeon), summing to 29 min.", "r²SCAN+U+rVV10 search for the lowest filling of the orbitals, 2 runs (spin-polarised, light settings): 76 s (16 atoms, 4 k-points) and 1.7 min (8 atoms, 8 k-points) on 4 vCPUs (Intel Xeon).", "r²SCAN+U+rVV10 relaxation, 7 runs (spin-polarised): from 3.2 min (16 atoms, 64 k-points, 2 steps) to 15 min (16 atoms, 64 k-points, 10 steps) on 16 vCPUs (Intel Xeon), summing to 51 min.", "r²SCAN+U+rVV10 single point with band energies (16 atoms, 144 k-points, bands at 202 k-points, spin-polarised): 3.3 min on 16 vCPUs (AMD EPYC).", "r²SCAN+U+rVV10 single point with density of states (16 atoms, 32 k-points, 256-point k-mesh for the density of states, spin-polarised): 1.9 min on 16 vCPUs (Intel Xeon).", "r²SCAN+U+rVV10+SOC single point with density of states (16 atoms, 32 k-points, 256-point k-mesh for the density of states): 43 min on 16 vCPUs (Intel Xeon).", "r²SCAN+U+rVV10+SOC single point with band energies (16 atoms, 32 k-points, bands at 14 k-points): 18 min on 16 vCPUs (Intel Xeon).", "Together these used 40 vCPU-hours."]}}